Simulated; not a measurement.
{"formula": "Mn24Co5", "space_group": "P1", "property": "relaxed structure and formation energy", "method": {"name": "r²SCAN", "program": "dft", "known_error": "On magnetic metals in our tests, it missed measured formation enthalpies by 0.08 eV per atom and volumes by 2% on average. Its competing phases and elements may have used any of our builds. Put on one zero, their energies agreed within 0.13 meV per atom in nine of ten, but about one magnetic run in fifty ended in another state."}, "notes": ["A learned potential took the relaxation's first steps, and DFT finished it. No distortion of lower symmetry was looked for, except any that an order of spins or orbitals brings, so the crystal may be unstable against one.", "The hull is built from a list of measured and predicted phases of these elements, in the same method. Most of those were relaxed by a learned potential and then loosely by DFT, which in a few left the potential's cell as it was.", "In our tests the cohesive energies of 22 transition metals missed by 0.4 eV per atom on average, and a compound carries its elements' errors in proportion.", "The states at the Fermi level are averaged over about 0.1 eV.", "A label such as Mn1 counts that element's sites, in the structure's order.", "The formation energy is relative to antiferromagnetic δ-Mn (lower in r²SCAN than its usual form) and ferromagnetic fcc Co (lower in r²SCAN than its usual form).", "Our list of phases has no other structure of this formula, so none was compared.", "r²SCAN puts the magnetic metals Cr, Fe and Co too low in energy beside many of their compounds, so one that has been made can seem unstable, most of all where that element is among its competing phases. In our tests, the formation energies of CoSb, Co₂P, Zr₂Co, HfCo₂, FeGe, FeSi and Cr₃Si lay about 0.1 to 0.2 eV per atom above measured ones, but those of Pt's alloys with Cr or Fe (CrPt₃, FePt, FePt₃ and Fe₃Pt) lay about as far below.", "r²SCAN can give a metal moments that are too large, or that the real one lacks, and can choose the wrong order.", "r²SCAN's large moments on Mn made several metals' volumes over 5% too large in our tests."], "caution": "Some of these results are doubtful; see the notes after them.", "structure": {"cell": {"a": 7.912, "b": 7.917, "c": 7.974, "alpha": 109.01, "beta": 108.79, "gamma": 109.96}, "sites": [["Mn", "1a", 0, 0, 0], ["Mn", "1a", 0.0001, 0.3684, 0.6377], ["Mn", "1a", 0.0117, 0.5617, 0.2012], ["Mn", "1a", 0.1873, 0.9688, 0.327], ["Mn", "1a", 0.1895, 0.6772, 0.605], ["Mn", "1a", 0.1887, 0.9977, 0.8124], ["Mn", "1a", 0.1924, 0.1857, 0.6436], ["Mn", "1a", 0.3678, 0.725, 0.3621], ["Mn", "1a", 0.3718, 0.1922, 0.2034], ["Mn", "1a", 0.3889, 0.5645, 0.8366], ["Mn", "1a", 0.4714, 0.039, 0.6843], ["Mn", "1a", 0.5039, 0.3606, 0.6033], ["Mn", "1a", 0.5068, 0.9846, 0.0116], ["Mn", "1a", 0.5622, 0.7385, 0.176], ["Mn", "1a", 0.5648, 0.5474, 0.3786], ["Mn", "1a", 0.5884, 0.083, 0.4089], ["Mn", "1a", 0.5896, 0.7612, 0.7192], ["Mn", "1a", 0.7919, 0.3714, 0.3256], ["Mn", "1a", 0.8005, 0.6761, 0.0032], ["Mn", "1a", 0.8132, 0.3513, 0.8074], ["Mn", "1a", 0.8372, 0.1885, 0.0135], ["Mn", "1a", 0.8741, 0.0533, 0.2935], ["Mn", "1a", 0.8762, 0.6512, 0.6893], ["Mn", "1a", 0.9027, 0.7695, 0.4098], ["Co", "1a", 0.1798, 0.3662, 0.3555], ["Co", "1a", 0.1886, 0.7195, 0.0021], ["Co", "1a", 0.1943, 0.3685, 0.0086], ["Co", "1a", 0.5442, 0.3663, 0.0044], ["Co", "1a", 0.839, 0.0073, 0.656]], "relaxed_in": "r²SCAN", "before_relaxation": {"source": "a calculated one from the Alexandria database", "space_group": "I-43m", "cell": {"a": 8.579}, "sites": [["Mn", "24g", 0.0893, 0.0893, 0.2835], ["Mn", "24g", 0.1436, 0.1436, 0.5348], ["Co", "2a", 0, 0, 0], ["Co", "8c", 0.3222, 0.3222, 0.3222]]}}, "values": {"formation_energy_eV_per_atom": 0.084, "energy_above_hull_meV_per_atom": 201, "cohesive_energy_eV_per_atom": 3.4, "band_gap_eV": 0.0, "states_at_fermi_level_per_eV_per_atom": 0.57, "unenhanced_sommerfeld_coefficient_mJ_per_K2_per_mol_of_atoms": 1.34, "density_g_per_cm3": 6.91, "volume_Å3_per_atom": 13.36, "magnetic_order": "antiferromagnetic", "kind_of_order_is_decided_in_this_method": true, "net_moment_μB_per_formula_unit": 0.0, "dimensions_of_bonding": 3, "is_polar": true, "nearest_neighbours_Å": {"Mn–Mn": 2.23, "Mn–Co": 2.56}, "neighbours": {"Mn1, Mn2, Mn3, Mn6, Mn7, Mn9 and Mn20": "8 Mn at 2.28 to 2.80 Å and 4 Co at 2.66 to 3.09 Å [distorted icosahedron]", "Mn4, Mn5, Mn11, Mn12, Mn16, Mn18, Mn22 and Mn24": "11 Mn at 2.44 to 2.86 Å and 2 Co (1 at 2.56 to 2.71 and 1 at 3.02 to 3.15 Å)", "Mn8 and Mn21": "8 Mn at 2.28 to 2.85 Å and 4 Co (3 at 2.63 to 2.75 and 1 at 3.09 to 3.11 Å) [distorted icosahedron]", "Mn10 and Mn14": "8 Mn at 2.23 to 2.81 Å and 3 Co at 2.72 to 2.82 Å", "Mn13, Mn17 and Mn19": "11 Mn at 2.46 to 2.86 Å and 2 Co (1 at 2.57 to 2.63 and 1 at 2.96 to 3.13 Å)", "Mn15": "8 Mn at 2.31 to 2.73 Å and 4 Co at 2.78 to 3.02 Å [distorted icosahedron]", "Mn23": "11 Mn at 2.50 to 2.78 Å and 2 Co at 2.62 and 3.02 Å", "Co1, Co2, Co4 and Co5": "15 Mn at 2.56 to 3.18 Å and 1 Co at 2.79 to 2.86 Å", "Co3": "12 Mn at 2.72 to 2.86 Å and 4 Co (1 at 2.79, 2 at 2.81 and 1 at 2.86 Å)"}, "lowest_mixture_of_other_formulas": [{"formula": "Mn2Co", "space_group": "I4/mmm", "share_of_atoms": 0.517, "formation_energy_eV_per_atom": -0.227, "structure_is_from": "our own calculations"}, {"formula": "Mn", "share_of_atoms": 0.483}], "energy_above_that_mixture_meV_per_atom": 201}, "notes_on_the_results": {"notes": ["The crystal's structure is within 0.1 Å of space group C2.", "The crystal's relaxation began in space group I-43m with 29 atoms in the primitive cell, and didn't keep that symmetry.", "A non-collinear magnetic order, of which none was calculated, is likely to be lower."]}, "run_times": {"relaxation_and_ground_state": ["The learned potential PET-OMat, first guess at the structure, which DFT may not use (29 atoms): 9 s on 4 vCPUs (Intel Xeon).", "r²SCAN single point, 3 runs (29 atoms, spin-polarised): from 2.5 min to 8.6 min (both of those: 5×5×5 k-mesh, light settings) on 4 vCPUs, summing to 15 min.", "r²SCAN single point, 7 runs (spin-polarised, light settings): from 3.7 min to 11 min (both of those: 29 atoms, 5×5×5 k-mesh) on 16 vCPUs, summing to 44 min.", "r²SCAN single point, 8 runs (29 atoms, 5×5×5 k-mesh, spin-polarised, light settings): 2.6 to 12 min each on 32 vCPUs, summing to 52 min.", "r²SCAN single point, 4 runs (29 atoms, 5×5×5 k-mesh, spin-polarised, light settings): 2.3 to 6.7 min each on one H100 GPU, summing to 16 min.", "r²SCAN relaxation, 5 runs (spin-polarised): from 1.7 min (29 atoms, 5×5×5 k-mesh, 10 steps) to 6.0 min (29 atoms, 5×5×5 k-mesh, 11 steps) on 16 vCPUs, summing to 19 min.", "r²SCAN single point, 39 runs (spin-polarised): from 38 s to 16 min (both of those: 29 atoms, 5×5×5 k-mesh, light settings) on 4 vCPUs, summing to 1.9 h.", "r²SCAN single point, 36 runs (spin-polarised, light settings): from 17 s to 18 min (both of those: 29 atoms, 5×5×5 k-mesh) on 16 vCPUs, summing to 77 min.", "r²SCAN single point, 13 runs (spin-polarised, light settings): from 5 s (29 atoms, 5×5×5 k-mesh) to 22 s (58 atoms, 108 k-points) on one H100 GPU, summing to 1.8 min.", "r²SCAN single point (58 atoms, 140 k-points, spin-polarised): 2.9 min on 32 vCPUs (AMD EPYC).", "r²SCAN single point, with its SCF unconverged, 5 runs (29 atoms, 5×5×5 k-mesh, spin-polarised, light settings): 14 to 84 min each on 4 vCPUs, summing to 3.0 h.", "r²SCAN single point, with its SCF unconverged, 6 runs (29 atoms, 5×5×5 k-mesh, spin-polarised, light settings): 10 to 36 min each on 16 vCPUs, summing to 2.1 h.", "r²SCAN single point with band energies, 2 runs (58 atoms, 140 k-points, spin-polarised): 6.7 min (bands at 105 k-points) and 11 min (bands at 106 k-points) on 32 vCPUs.", "Together these used 130 vCPU-hours and 18 min of an H100."]}}